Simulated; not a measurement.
{"material": "Hf0.5Zr0.5O2 with Gd on 6.25% of the cation sites, Ga on 6.25% of the cation sites and compensating vacancies on 3.12% of the O sites, stress-free", "wanted": "its permittivity, stiffness and piezoelectric constants", "series": ["Hf0.5Zr0.5O2 with 2 X on cation sites, 2 Ga on cation sites and 2 anion vacancies, in a cell of 32 formula units, stress-free: the element X changes", "Hf0.5Zr0.5O2 with n Gd on cation sites, n Ga on cation sites and n anion vacancies, in a cell of 32 formula units, stress-free: the number n changes", "Fluorite oxides with 2 Gd on cation sites, 2 Ga on cation sites and 2 anion vacancies, in a cell of 32 formula units, stress-free: the host changes"], "method": "Plane-wave PAW DFT in our DFT code, at 0 K, in a neutral periodic cell of 32 formula units, Hf14Zr14Gd2Ga2O62, with a smooth cutoff centred at 570 eV (510 in HSE06). Structures were searched with the learned potential PET-MAD, and relaxed on the forces of r²SCAN+rVV10. The cations are in one fixed quasi-random arrangement. Vacancies and guest anions are on the lowest sites that a search of each stress-free phase found. The search for the tetragonal phase leans against forms in which Hf and Zr lose their eighth bond, so such a form can lie lower. The cell's edges are relaxed and its angles held, but for the monoclinic one. The 4f shell of Gd is held in the core. Values in r²SCAN, PBEsol, LDA and HSE06 are each relaxed again in that functional, on its own lattice. Gaps are between the last filled and the first empty level on four k-points that include Γ, after a search for lower electronic states. Optical permittivities and Born charges are by perturbation theory, on k-points that our DFT code refines. The ions' harmonic response, the stiffness and the Berry phases are by finite differences on the k-point (¼, ¼, ¼), and in HSE06 on those four points.", "definitions": "Permittivities are relative and at fixed strain, stiffnesses are at fixed field, and piezoelectric constants are the proper ones. All are those of one domain, with no part from moving walls, hopping defects or a change of phase. Axes 1, 2 and 3 are x, y and z, which lie along or near each cell's a, b and c. In the polar phase a is the long axis, and c points along the polarisation as counted from the fluorite structure. The tetragonal phase has a cell like the fluorite's, and its fourfold axis is that of its largest shift, which is usually a. d33f is along c, with the plane across it clamped. A mean is a third of the trace. The effective polar frequency is that at which one vibration with all the Born charges' strength would give the ions' part of the permittivity. The shifts are means along axis 3, for a field or a strain along it, and linearity is tested only there. Coordinations are Hoppe's effective ones.", "known_errors": ["Mean errors of r²SCAN+rVV10 against measurements at room temperature, with marks that were set beforehand: monoclinic and polar fluorites' static permittivity, 17% on 4 values (mark 25%); bulk yttria-stabilised zirconia's static permittivity, 21% on 4 values (mark 20%) and 44% on 1 change with doping, which misses; doped tetragonal and cubic films' static permittivity, 41% on 6 values (mark 25%), which misses; yttria-stabilised zirconia's optical permittivity, 9% on 1 value (mark 10%).", "For HfO2 and its alloys alone, the sizes were off by these amounts: static permittivity −31 to +145% (8 values).", "For ZrO2 and its alloys alone, the sizes were off by these amounts: static permittivity −11 to +27% (6 values); optical permittivity +9% (1 value).", "Laboratories differ by up to about half on these permittivities. Stiffnesses, piezoelectric constants, strained films and uncompensated vacancies weren't checked against measurements.", "Against denser k-meshes, in one or two doped cells, the semilocal permittivities, stiffnesses and e33 moved by 0.2% at most, and the shears' e by under 2%, but the one k-point splits tetragonal HfO2's two equal principal values by up to 6%.", "In 16 polar cells VASP, along our DFT code's patterns of shifts, differed on average by 2.9% in the ions' part of ε33, 3.7% in e33 and 0.6% in C33.", "In 3 doped hafnias, the standard deviation between two or three quasi-random arrangements was 0 to 2% in the monoclinic phase's mean static permittivity, 1 to 5% in the polar one's, 18 to 39% in the tetragonal one's and 7 to 43% in e33.", "In 5 doped zirconias, the standard deviation between two or three quasi-random arrangements was 0 to 1% in the monoclinic phase's mean static permittivity, 1 to 10% in the polar one's, 2 to 7% in the tetragonal one's and 3 to 32% in e33."], "phases": {"polar orthorhombic (Pca2₁)": {"mean_static_permittivity": {"r²SCAN+rVV10": 24.9, "r²SCAN": 25.5, "PBEsol": 26.0, "LDA": 25.5, "HSE06": 24.6}, "static_permittivity_11_22_33": {"r²SCAN+rVV10": [19.9, 24.7, 30.0], "r²SCAN": [20.5, 25.7, 30.3], "PBEsol": [21.1, 26.4, 30.4], "LDA": [20.0, 25.1, 31.5], "HSE06": [19.8, 24.7, 29.4]}, "mean_optical_permittivity": {"r²SCAN+rVV10": 4.77, "r²SCAN": 4.74, "PBEsol": 5.19, "LDA": 5.19, "HSE06": 4.43}, "e33_C_per_m2": {"r²SCAN+rVV10": -1.55, "r²SCAN": -1.42, "PBEsol": -1.38, "LDA": -1.48, "HSE06": -1.33}, "e31_C_per_m2": {"r²SCAN+rVV10": -0.91, "r²SCAN": -1.33, "PBEsol": -0.84, "LDA": -0.09, "HSE06": -1.39}, "e32_C_per_m2": {"r²SCAN+rVV10": -1.41, "r²SCAN": -1.39, "PBEsol": -1.22, "LDA": -1.15, "HSE06": -1.26}, "e15_C_per_m2": {"r²SCAN+rVV10": 0.0, "r²SCAN": -0.07, "PBEsol": -0.01, "LDA": 0.08, "HSE06": -0.09}, "e24_C_per_m2": {"r²SCAN+rVV10": 0.68, "r²SCAN": 0.63, "PBEsol": 0.69, "LDA": 0.82, "HSE06": 0.55}, "d33_pm_per_V": {"r²SCAN+rVV10": -3.2, "r²SCAN": -2.5, "PBEsol": -3.0, "LDA": -3.9, "HSE06": -2.4}, "d31_pm_per_V": {"r²SCAN+rVV10": -0.7, "r²SCAN": -2.7, "PBEsol": -0.8, "LDA": 2.2, "HSE06": -3.4}, "d32_pm_per_V": {"r²SCAN+rVV10": -2.4, "r²SCAN": -2.0, "PBEsol": -2.1, "LDA": -2.5, "HSE06": -1.5}, "d15_pm_per_V": {"r²SCAN+rVV10": -0.2, "r²SCAN": -1.4, "PBEsol": -0.4, "LDA": 1.0, "HSE06": -1.9}, "d24_pm_per_V": {"r²SCAN+rVV10": 8.8, "r²SCAN": 8.2, "PBEsol": 9.7, "LDA": 11.2, "HSE06": 6.9}, "d33f_pm_per_V": {"r²SCAN+rVV10": -4.2, "r²SCAN": -3.91, "PBEsol": -3.9, "LDA": -3.96, "HSE06": -3.67}, "C11_C22_C33_GPa": {"r²SCAN+rVV10": [349, 386, 380], "r²SCAN": [329, 382, 378], "PBEsol": [335, 372, 366], "LDA": [361, 395, 386], "HSE06": [322, 391, 385]}, "C23_C13_C12_GPa": {"r²SCAN+rVV10": [132, 118, 143], "r²SCAN": [129, 107, 131], "PBEsol": [130, 116, 139], "LDA": [142, 134, 156], "HSE06": [129, 101, 127]}, "C44_C55_C66_GPa": {"r²SCAN+rVV10": [76, 67, 105], "r²SCAN": [74, 62, 100], "PBEsol": [70, 63, 99], "LDA": [73, 69, 106], "HSE06": [75, 60, 100]}, "Hill_bulk_and_shear_moduli_GPa": {"r²SCAN+rVV10": [210, 95], "r²SCAN": [201, 92], "PBEsol": [203, 89], "LDA": [222, 94], "HSE06": [199, 92]}, "gap_eV": {"r²SCAN+rVV10": 4.2, "r²SCAN": 4.25, "PBEsol": 3.72, "LDA": 3.71, "HSE06": 5.39}, "lattice_constants_A": {"r²SCAN+rVV10": [5.244, 5.067, 5.079], "r²SCAN": [5.261, 5.079, 5.093], "PBEsol": [5.235, 5.062, 5.074], "LDA": [5.186, 5.025, 5.033], "HSE06": [5.253, 5.073, 5.088]}, "what_explains_them_in_r²SCAN+rVV10": {"volume_per_cation_site_A3": 33.74, "density_g_per_cm3": 8.031, "by_element": {"Gd": {"coordination": 6.8, "bond_A": 2.311, "bader_charge_e": 2.21, "mean_born_charge_e": 4.04, "shift_against_O_pm_per_MV_per_cm": 1.43, "shift_against_O_pm_per_percent_of_strain": -1.76}, "Hf": {"coordination": 6.5, "bond_A": 2.123, "bader_charge_e": 2.72, "mean_born_charge_e": 5.17, "shift_against_O_pm_per_MV_per_cm": 1.09, "shift_against_O_pm_per_percent_of_strain": -1.0}, "Zr": {"coordination": 6.6, "bond_A": 2.137, "bader_charge_e": 2.68, "mean_born_charge_e": 5.28, "shift_against_O_pm_per_MV_per_cm": 1.15, "shift_against_O_pm_per_percent_of_strain": -1.13}, "Ga": {"coordination": 5.2, "bond_A": 1.978, "bader_charge_e": 2.0, "mean_born_charge_e": 3.48, "shift_against_O_pm_per_MV_per_cm": 1.06, "shift_against_O_pm_per_percent_of_strain": -1.38}, "O": {"coordination": 3.3, "bond_A": 2.126, "bader_charge_e": -1.36, "mean_born_charge_e": -2.6}}, "largest_shear_stress_that_the_held_shape_leaves_GPa": 0.2, "anions'_mean_polar_shift_A": 0.242, "vacancies'_and_guest_anions'_sites": [{"what": "anion vacancy", "bonded_sites": ["Ga", "Hf", "Hf", "Zr"], "nearest_dopant_A": 2.2, "nearest_vacancy_A": 5.2}, {"what": "anion vacancy", "bonded_sites": ["Ga", "Hf", "Zr"], "nearest_dopant_A": 2.1, "nearest_vacancy_A": 5.2}], "effective_polar_frequency_per_cm": 283, "ions'_part_of_the_permittivity_33": {"linear": 25.2, "between fields of ±1 MV/cm": 25.6}, "with_the_ions_clamped": {"e33_C_per_m2": 0.57, "C33_GPa": 432}, "ions'_part_of_e33_C_per_m2": {"linear": -2.12, "between strains of ±0.5%": -2.13}}}, "tetragonal (P4₂/nmc)": {"mean_static_permittivity": {"r²SCAN+rVV10": 30.5, "r²SCAN": 31.6, "PBEsol": 32.9, "LDA": 30.2, "HSE06": 30.2}, "static_permittivity's_principal_values": {"r²SCAN+rVV10": [27.6, 28.5, 35.3], "r²SCAN": [28.3, 29.9, 36.6], "PBEsol": [29.3, 30.8, 38.6], "LDA": [26.5, 28.2, 36.0], "HSE06": [26.3, 29.2, 35.0]}, "mean_optical_permittivity": {"r²SCAN+rVV10": 4.82, "r²SCAN": 4.79, "PBEsol": 5.24, "LDA": 5.24, "HSE06": 4.49}, "Hill_bulk_and_shear_moduli_GPa": {"r²SCAN+rVV10": [212, 69]}, "gap_eV": {"r²SCAN+rVV10": 4.48, "r²SCAN": 4.48, "PBEsol": 3.99, "LDA": 4.0, "HSE06": 5.68}, "lattice_constants_A": {"r²SCAN+rVV10": [5.117, 5.12, 5.079], "r²SCAN": [5.134, 5.133, 5.092], "PBEsol": [5.109, 5.112, 5.071], "LDA": [5.063, 5.066, 5.03], "HSE06": [5.125, 5.124, 5.084]}, "share_of_Hf_and_Zr_with_eight_bonds_of_those_that_vacancies_allow": {"r²SCAN+rVV10": 0.9, "r²SCAN": 0.86, "PBEsol": 0.9, "LDA": 0.9, "HSE06": 0.81}, "what_explains_them_in_r²SCAN+rVV10": {"volume_per_cation_site_A3": 33.27, "density_g_per_cm3": 8.145, "by_element": {"Gd": {"coordination": 7.9, "bond_A": 2.352, "bader_charge_e": 2.23, "mean_born_charge_e": 4.04, "shift_against_O_pm_per_MV_per_cm": 0.75}, "Hf": {"coordination": 6.7, "bond_A": 2.135, "bader_charge_e": 2.73, "mean_born_charge_e": 5.22, "shift_against_O_pm_per_MV_per_cm": 1.18}, "Zr": {"coordination": 6.6, "bond_A": 2.145, "bader_charge_e": 2.69, "mean_born_charge_e": 5.32, "shift_against_O_pm_per_MV_per_cm": 1.33}, "Ga": {"coordination": 4.1, "bond_A": 1.891, "bader_charge_e": 1.99, "mean_born_charge_e": 3.25, "shift_against_O_pm_per_MV_per_cm": 1.29}, "O": {"coordination": 3.3, "bond_A": 2.134, "bader_charge_e": -1.36, "mean_born_charge_e": -2.62}}, "largest_shear_stress_that_the_held_shape_leaves_GPa": 0.9, "anions'_mean_tetragonal_shift_along_a_b_c_A": [0.17, 0.16, 0.01], "vacancies'_and_guest_anions'_sites": [{"what": "anion vacancy", "bonded_sites": ["Hf", "Hf", "Zr", "Zr"], "nearest_dopant_A": 4.0, "nearest_vacancy_A": 5.7}, {"what": "anion vacancy", "bonded_sites": ["Hf", "Hf", "Hf", "Hf"], "nearest_dopant_A": 4.1, "nearest_vacancy_A": 5.7}], "effective_polar_frequency_per_cm": 251, "ions'_part_of_the_permittivity_33": {"linear": 30.1, "between fields of ±1 MV/cm": 30.1}}}, "monoclinic (P2₁/c)": {"mean_static_permittivity": {"r²SCAN+rVV10": 19.5, "r²SCAN": 19.4, "PBEsol": 19.8, "LDA": 19.1, "HSE06": 18.4}, "static_permittivity's_principal_values": {"r²SCAN+rVV10": [16.3, 20.8, 21.5], "r²SCAN": [16.4, 20.4, 21.3], "PBEsol": [16.8, 21.2, 21.5], "LDA": [16.1, 20.5, 20.8], "HSE06": [15.8, 19.1, 20.2]}, "mean_optical_permittivity": {"r²SCAN+rVV10": 4.61, "r²SCAN": 4.58, "PBEsol": 4.99, "LDA": 5.0, "HSE06": 4.28}, "Hill_bulk_and_shear_moduli_GPa": {"r²SCAN+rVV10": [169, 79]}, "gap_eV": {"r²SCAN+rVV10": 4.38, "r²SCAN": 4.39, "PBEsol": 3.82, "LDA": 3.83, "HSE06": 5.54}, "lattice_constants_A": {"r²SCAN+rVV10": [5.298, 5.132, 5.178], "r²SCAN": [5.323, 5.154, 5.19], "PBEsol": [5.3, 5.136, 5.178], "LDA": [5.247, 5.091, 5.135], "HSE06": [5.32, 5.156, 5.182]}, "what_explains_them_in_r²SCAN+rVV10": {"angles_deg": [90.0, 90.0, 98.6], "volume_per_cation_site_A3": 34.8, "density_g_per_cm3": 7.786, "by_element": {"Gd": {"coordination": 6.7, "bond_A": 2.308, "bader_charge_e": 2.21, "mean_born_charge_e": 3.98, "shift_against_O_pm_per_MV_per_cm": 0.51}, "Hf": {"coordination": 6.5, "bond_A": 2.115, "bader_charge_e": 2.71, "mean_born_charge_e": 5.09, "shift_against_O_pm_per_MV_per_cm": 0.57}, "Zr": {"coordination": 6.6, "bond_A": 2.139, "bader_charge_e": 2.68, "mean_born_charge_e": 5.22, "shift_against_O_pm_per_MV_per_cm": 0.61}, "Ga": {"coordination": 4.7, "bond_A": 1.965, "bader_charge_e": 1.99, "mean_born_charge_e": 3.48, "shift_against_O_pm_per_MV_per_cm": 1.38}, "O": {"coordination": 3.3, "bond_A": 2.124, "bader_charge_e": -1.35, "mean_born_charge_e": -2.57}}, "largest_shear_stress_that_the_held_shape_leaves_GPa": 2.0, "vacancies'_and_guest_anions'_sites": [{"what": "anion vacancy", "bonded_sites": ["Ga", "Hf", "Zr"], "nearest_dopant_A": 2.1, "nearest_vacancy_A": 8.5}, {"what": "anion vacancy", "bonded_sites": ["Ga", "Hf", "Hf"], "nearest_dopant_A": 2.1, "nearest_vacancy_A": 8.5}], "effective_polar_frequency_per_cm": 322, "ions'_part_of_the_permittivity_33": {"linear": 15.4, "between fields of ±1 MV/cm": 15.4}}}}, "changes": {"from": "Hf0.5Zr0.5O2, stress-free", "the polar phase's mean static permittivity": {"r²SCAN+rVV10": 2.0, "r²SCAN": 1.9, "PBEsol": 1.8, "LDA": 2.8, "HSE06": 1.9, "methods_agree_on_the_sign": "yes"}, "the polar phase's e33, in C/m²": {"r²SCAN+rVV10": -0.03, "r²SCAN": -0.05, "PBEsol": 0.06, "LDA": 0.13, "HSE06": 0.02, "methods_agree_on_the_sign": "no"}, "the polar phase's d33 with its plane clamped, in pm/V": {"r²SCAN+rVV10": -0.32, "r²SCAN": -0.43, "PBEsol": -0.08, "LDA": 0.2, "HSE06": -0.35, "methods_agree_on_the_sign": "no"}, "the tetragonal phase's mean static permittivity": {"r²SCAN+rVV10": -29.7, "r²SCAN": -45.7, "PBEsol": -30.5, "LDA": -16.0, "HSE06": -32.7, "methods_agree_on_the_sign": "yes"}, "the monoclinic phase's mean static permittivity": {"r²SCAN+rVV10": 1.0, "r²SCAN": 0.6, "PBEsol": 0.4, "LDA": 0.6, "HSE06": 0.3, "methods_agree_on_the_sign": "yes"}}, "r²SCAN+rVV10_structure_of_the_polar_phase": {"cell_A": [[10.488, 0.0, 0.0], [0.0, 10.134, 0.0], [0.0, 0.0, 10.159]], "fractional_positions": {"Gd": "0.9956 0.9983 0.9982; 0.4975 0.4942 0.4901", "Hf": "0.9845 0.9953 0.5010; 0.0184 0.7546 0.2520; 0.9825 0.4973 0.4989; 0.0151 0.2642 0.7511; 0.7340 0.7611 0.5050; 0.7417 0.2725 0.5200; 0.5173 0.7576 0.7518; 0.5180 0.7581 0.2477; 0.4753 0.4978 0.0039; 0.4919 0.2340 0.7250; 0.2655 0.9928 0.2524; 0.2351 0.7564 0.9996; 0.2332 0.7608 0.5025; 0.2356 0.2607 0.0053", "Zr": "0.0142 0.7577 0.7483; 0.9820 0.4934 0.9997; 0.0147 0.2595 0.2564; 0.7628 0.9976 0.7535; 0.7741 0.9733 0.2423; 0.7369 0.7509 0.9916; 0.7605 0.4857 0.2418; 0.7395 0.2503 0.9983; 0.4894 0.9958 0.0105; 0.4843 0.9888 0.4993; 0.2653 0.9859 0.7586; 0.2699 0.4939 0.7485; 0.2625 0.4914 0.2536; 0.2341 0.2629 0.5039", "Ga": "0.7795 0.5059 0.7427; 0.4892 0.2515 0.2468", "O": "0.8626 0.8587 0.8683; 0.8827 0.8661 0.6245; 0.8706 0.8506 0.3769; 0.8819 0.8494 0.1299; 0.9331 0.5954 0.8224; 0.8163 0.5947 0.5751; 0.9294 0.5881 0.3189; 0.8200 0.5933 0.0773; 0.8471 0.3743 0.8733; 0.8900 0.3630 0.6264; 0.8596 0.3617 0.3808; 0.8848 0.3549 0.1268; 0.9097 0.1163 0.8268; 0.8174 0.1008 0.5753; 0.9119 0.0996 0.3332; 0.8179 0.0966 0.0884; 0.6159 0.8928 0.8738; 0.6341 0.9048 0.6249; 0.6222 0.8982 0.3714; 0.6383 0.8863 0.1212; 0.6806 0.6444 0.8234; 0.5688 0.6791 0.5752; 0.6748 0.6443 0.3354; 0.5669 0.6602 0.0739; 0.6425 0.3890 0.6556; 0.6218 0.3426 0.3475; 0.6385 0.4054 0.0743; 0.6584 0.1693 0.8312; 0.5759 0.1614 0.5574; 0.5759 0.1528 0.1080; 0.3689 0.8501 0.8792; 0.3826 0.8605 0.6285; 0.3661 0.8589 0.3776; 0.3890 0.8579 0.1285; 0.4373 0.5883 0.8242; 0.3154 0.5999 0.5771; 0.4284 0.5948 0.3030; 0.3145 0.5872 0.0678; 0.3807 0.3517 0.8750; 0.3783 0.3593 0.6238; 0.3557 0.3551 0.3717; 0.3860 0.3538 0.1282; 0.4269 0.0857 0.8354; 0.3378 0.1096 0.5986; 0.4320 0.0952 0.3282; 0.3202 0.0927 0.0784; 0.1234 0.8821 0.8693; 0.1355 0.8994 0.6217; 0.1127 0.8964 0.3744; 0.1449 0.8846 0.1308; 0.1822 0.6536 0.8231; 0.0639 0.6651 0.5684; 0.1803 0.6589 0.3280; 0.0665 0.6603 0.0716; 0.1167 0.3891 0.8778; 0.1327 0.3988 0.6260; 0.1111 0.3933 0.3787; 0.1343 0.4000 0.1263; 0.1722 0.1500 0.8379; 0.0699 0.1574 0.5834; 0.1753 0.1502 0.3380; 0.0811 0.1683 0.0932"}}, "run_times": ["one phase's search with PET-MAD, and its r²SCAN+rVV10 relaxations in our DFT code, 6 runs (94 atoms): 1,245 to 6,632 s each on 8 vCPUs (AMD EPYC).", "r²SCAN+rVV10 relaxations and responses to fields and strains, for 3 phases, in our DFT code (94 atoms): 2,741 s on 16 vCPUs (AMD EPYC).", "the phases relaxed again in r²SCAN, in our DFT code, with steps from PET-MAD (94 atoms): 225 s on 8 vCPUs (AMD EPYC).", "r²SCAN relaxations and responses to fields and strains, for 3 phases, in our DFT code (94 atoms): 1,735 s on 16 vCPUs (AMD EPYC).", "the phases relaxed again in PBEsol, in our DFT code, with steps from PET-MAD (94 atoms): 140 s on 8 vCPUs (AMD EPYC).", "PBEsol relaxations and responses to fields and strains, for 3 phases, in our DFT code (94 atoms): 1,028 s on 16 vCPUs (AMD EPYC).", "the phases relaxed again in LDA, in our DFT code, with steps from PET-MAD (94 atoms): 140 s on 8 vCPUs (AMD EPYC).", "LDA relaxations and responses to fields and strains, for 3 phases, in our DFT code (94 atoms): 1,115 s on 16 vCPUs (AMD EPYC).", "HSE06 relaxations and responses to fields and strains, for 3 phases, in our DFT code (94 atoms): 468 s on one H200."]}